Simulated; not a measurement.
{"capacitor": "A film of polar (Pca2₁) Hf₀.₅Zr₀.₅O₂ (001), 8 cation planes thick, at the polar bulk's lattice, between Mo(110) electrodes, with Ti in place of the metal of the electrode's first plane at the top face", "model": "It's a periodic stack at 0 K, which starts as one domain with abrupt, coherent interfaces, though the search may move their outermost anions. One slab of the electrode joins the film's top to the next image's bottom, which shorts the capacitor. The cell's area is 79.2 Å², each plane has 6 of the film's cations, and the electrodes are strained onto it. The alloy is one ordered arrangement, with the same composition in every layer, so its gap can differ from a random alloy's. Unless a change is named, the film starts stoichiometric, with each face ending in half of a plane of O, one for each outermost cation. Polarisation is counted from the cubic fluorite's, with every O kept between its two planes of cations.", "method": "Plane-wave PAW DFT in VASP 6.6.1 at 520 eV, with 2 irreducible k-points, Gaussian smearing of 0.15 eV and no spin. For each face the learned potential PET-MAD proposed structures, from a basin-hopping search of the registry and the outermost atoms' places, at one orientation of the electrode. Where it found several low ones, they were ranked by three DFT steps each, in a film of 6 cation planes whose middle was held as in the bulk. The whole stack's atoms and its third cell vector were then relaxed in r²SCAN+rVV10, with PET-MAD proposing the steps. Every other method is a single point on that structure. A barrier is the distance from the Fermi level to the film's band edge, extrapolated to its outermost cations along the straight line of the electrostatic potential at its middle's atoms, whose slope is the field. In a polar (001) fluorite that line is fitted with a tail from each face, which falls to 31% a plane, so its field is the one that the middle would have without the faces' distortions. r²SCAN+rVV10's edges are those of a crystal that repeats the film's middle, on a Γ-centred mesh and without spin–orbit coupling. Each other method's edges are those, moved by its difference from r²SCAN+rVV10 in the bulk. r²SCAN+rVV10, PBEsol, LDA and RPBE, whose gaps are too small, are each self-consistent in the whole stack, as is TASK, whose gap is wider. The values with HSE06's edges keep r²SCAN+rVV10's potential and Fermi level in the stack. The polarisation is the Berry phase of the crystal that repeats the middle, and the displacement field adds the electrons' response to the film's field, by PBEsol's optical permittivity. A layer's offset is null where it lacks a fifth or more of the bulk's anions. A contact is a pair within 1.2 times the sum of its covalent radii, and isn't a bond where anions lie between two metals.", "known_errors": "These ideal interfaces miss our marks against measured ones, which are rough, oxidised and full of defects. Our 52 barriers with HSE06's edges are a mean of 0.6 eV (28%) off, counting three that we couldn't calculate as wholly wrong, and their changes between electrodes 0.47 eV (94%), with 71% of signs right. In GaN the Fermi level always came out too near the valence band, by up to 1.2 eV. In our own tests, HSE06 in the whole stack differed from its edges alone by a mean of 0.15 eV, and by up to 0.7 (25%). An electrode twice as thick moved two stacks' barriers by up to 0.07 eV (3%), and Quantum ESPRESSO matched VASP's PBEsol barriers to a mean of 0.01 eV (under 1%). The barriers' changes on switching also miss our mark. Eight are a mean of 0.7 eV (130%) from measured ones, which is worse than guessing no change. SrRuO₃'s screening length on BaTiO₃ is 2.1 and 3.4 times two measured ones. An electrode twice as thick moved two stacks' changes by 0.05 eV (14 and 10%). The four built-in voltages that we checked against measurements were a mean of 1.3 V (about 190%) off, and two had the wrong sign. These energies have no measured values to be checked against. Faces of nearly the same energy can have very different barriers, and the search can miss a lower one. Between HfO₂, Hf₀.₅Zr₀.₅O₂ and ZrO₂ on one electrode, beyond the usual shift between those films, 30% of the barriers differed by over 0.25 eV (14% of their mean), and the worst by 2.5 eV, which can reverse the change on switching. So such a difference may come from the face that was found, and not from the film or electrode.", "numerical_checks": {"polarised_upwards": "The relaxation took 9 DFT points, and left a largest force of 0.011 eV/Å. With the faces' tails fitted, r²SCAN+rVV10's voltage across the film, as the top's barrier less the bottom's, is -1.15 V, where a plain line gives -1.19. A single point with spin ended with moments of up to 0.17 µB, on Zr, and an energy 0.013 eV a cell lower. A finer k-mesh moves PBEsol's barriers by up to 0.021 eV (0.5% of its gap), and the voltage across the film from -0.971 to -0.989 V (by 2%). Spin moves r²SCAN+rVV10's barriers by up to 0.029 eV (0.6% of its gap), and the voltage across the film from -1.149 to -1.169 V (by 2%).", "polarised_downwards": "The relaxation took 6 DFT points, and left a largest force of 0.019 eV/Å. With the faces' tails fitted, r²SCAN+rVV10's voltage across the film, as the top's barrier less the bottom's, is -0.57 V, where a plain line gives -0.42. A single point with spin ended with moments of up to 0.37 µB, on Ti, and an energy 0.010 eV a cell lower. A finer k-mesh moves PBEsol's barriers by up to 0.016 eV (0.4% of its gap), and the voltage across the film from -0.505 to -0.521 V (by 3%). Spin moves r²SCAN+rVV10's barriers by up to 0.013 eV (0.3% of its gap), and the voltage across the film from -0.565 to -0.558 V (by 1%)."}, "doubts": ["Some of these results are doubtful; see the notes after them."], "the_film's_bulk": {"lattice": "stress-free", "atoms_in_its_cell": 12, "that_cell's_r²SCAN+rVV10_edges_A": [5.245, 5.035, 5.057], "angles_deg": [90.0, 90.0, 90.0], "gaps_eV": {"r²SCAN+rVV10": 4.59, "PBEsol": 4.03, "LDA": 3.97, "RPBE": 4.14, "TASK": 5.33, "HSE06": 5.75}, "the_polar_phase's_r²SCAN+rVV10_polarisation_across_the_film_uC_per_cm2": 54.7, "its_PBEsol_optical_permittivity": 5.22}, "the_electrodes": {"crystal": "bcc Mo", "face": "Mo(110)", "r²SCAN+rVV10_bulk_a_b_c_A": [3.14, 3.14, 3.14], "principal_strains_to_fit_the_film_percent": [2.6, 0.7], "atomic_planes": 5, "atoms_in_its_first_plane": {"Mo": 11}}, "on_switching": {"about": "Each polarity has its own lowest interfaces, so these include any change in their bonding or registry, which a real electrode may not follow. The effective screening length is ε₀ times the barrier's change over the displacement field's, and is negative where that bonding outweighs the imperfect screening.", "the_bottom_electrode": {"electron_barrier_with_the_polarisation_pointing_away_less_towards_it_eV": {"r²SCAN+rVV10": -0.17, "PBEsol": -0.16, "LDA": -0.17, "RPBE": -0.17, "TASK": -0.19, "the_methods_agree_in_sign": "yes", "PBEsol_on_a_finer_k-mesh": -0.16, "r²SCAN+rVV10_with_spin": -0.18}, "r²SCAN+rVV10_effective_screening_length_A": -0.015}, "the_top_electrode": {"electron_barrier_with_the_polarisation_pointing_away_less_towards_it_eV": {"r²SCAN+rVV10": 0.75, "PBEsol": 0.63, "LDA": 0.61, "RPBE": 0.65, "TASK": 0.88, "the_methods_agree_in_sign": "yes", "PBEsol_on_a_finer_k-mesh": 0.62, "r²SCAN+rVV10_with_spin": 0.79}, "r²SCAN+rVV10_effective_screening_length_A": 0.066}, "built-in_voltage_as_the_top's_electron_barrier_less_the_bottom's_interpolated_to_no_displacement_field_V": {"r²SCAN+rVV10": -0.92, "PBEsol": -0.79, "LDA": -0.76, "RPBE": -0.82, "TASK": -1.07, "the_methods_agree_in_sign": "yes"}, "mean_of_the_two_electron_barriers_upwards_less_downwards_eV": {"r²SCAN+rVV10": -0.46, "PBEsol": -0.39, "LDA": -0.39, "RPBE": -0.41, "TASK": -0.54, "the_methods_agree_in_sign": "yes"}, "energy_polarised_upwards_less_downwards_J_per_m2": {"r²SCAN+rVV10": 0.64, "PBEsol": 0.57, "LDA": 0.5, "RPBE": 0.69, "the_methods_agree_in_sign": "yes", "PBEsol_on_a_finer_k-mesh": 0.54, "r²SCAN+rVV10_with_spin": 0.64}, "r²SCAN+rVV10_voltage_on_the_top_electrode_that_would_make_both_equally_stable_to_first_order_V": -0.64}, "what_the_change_does": {"about": "These are against the same capacitor with no change. The changed face was searched afresh, so they include any change in its reconstruction or registry, which can outweigh a small change's own effect.", "without_the_change": "It stays polar, with 98% of the bulk's polarisation across its middle.", "polarised_upwards": {"outcome": "It stays polar, with 78% of the bulk's polarisation across its middle.", "shift_of_the_top's_electron_barrier_eV": {"r²SCAN+rVV10": -1.19, "PBEsol": -1.0, "LDA": -0.96, "RPBE": -1.05, "TASK": -1.4, "the_methods_agree_in_sign": "yes"}}, "polarised_downwards": {"outcome": "It stays polar, with 108% of the bulk's polarisation across its middle.", "shift_of_the_top's_electron_barrier_eV": {"r²SCAN+rVV10": -0.51, "PBEsol": -0.44, "LDA": -0.42, "RPBE": -0.47, "TASK": -0.6, "the_methods_agree_in_sign": "yes"}}}, "polarised_upwards": {"outcome": "It stays polar, with 78% of the bulk's polarisation across its middle.", "between_the_outermost_cation_planes_A": 17.55, "barriers_at_the_bottom_and_top_eV": {"HSE06's edges on r²SCAN+rVV10's line-up": {"for_electrons": [1.88, 0.73], "for_holes": [3.87, 5.01]}, "r²SCAN+rVV10": {"for_electrons": [1.45, 0.31], "for_holes": [3.13, 4.28]}, "PBEsol": {"for_electrons": [1.23, 0.26], "for_holes": [2.78, 3.75]}, "LDA": {"for_electrons": [1.17, 0.24], "for_holes": [2.79, 3.72]}, "RPBE": {"for_electrons": [1.29, 0.27], "for_holes": [2.84, 3.86]}, "TASK": {"for_electrons": [1.74, 0.4], "for_holes": [3.57, 4.91]}, "PBEsol_on_a_finer_k-mesh": {"for_electrons": [1.25, 0.26], "for_holes": [2.76, 3.75]}, "r²SCAN+rVV10_with_spin": {"for_electrons": [1.45, 0.28], "for_holes": [3.14, 4.31]}}, "upward_field_in_the_film_MV_per_cm": {"r²SCAN+rVV10": -6.5, "PBEsol": -5.5, "LDA": -5.3, "RPBE": -5.8, "TASK": -7.6}, "r²SCAN+rVV10_in_the_middle": {"upward_polarisation_of_its_structure_at_no_field_uC_per_cm2": 42.7, "upward_displacement_field_uC_per_cm2": 39.7, "strain_across_the_film_percent": 0.3}, "r²SCAN+rVV10_cation_planes_from_the_bottom": {"height_A": [0.0, 2.5, 5.04, 7.58, 10.12, 12.65, 15.21, 17.55], "cations'_offset_above_their_layer's_anions_A": [null, 0.22, 0.23, 0.23, 0.24, 0.23, 0.22, null], "that_offset_in_the_bulk_A": [0.29, 0.29, 0.29, 0.29, 0.29, 0.29, 0.29, 0.29], "states_at_the_Fermi_level_per_eV_and_cation": [0.12, 0.0077, 0.00047, 0.0001, 0.00058, 0.0072, 0.062, 0.29], "nearest_phase_of_each_pair_of_neighbouring_layers": ["polar upwards", "polar upwards", "polar upwards", "polar upwards", "polar upwards", "polar upwards", "polar upwards, but distorted"], "cations'_mean_Bader_charge_e": [2.42, 2.67, 2.67, 2.67, 2.67, 2.67, 2.63, 1.88]}, "r²SCAN+rVV10_interfaces": {"bottom": {"outermost_cations_to_the_electrode's_first_plane_A": 2.75, "that_plane's_buckling_A": 0.28, "outermost_non-metals'_heights_beyond_those_cations_A": {"O": [1.09, 1.11, 1.15, 1.29, 1.31, 1.45]}, "contacts_from_the_film_to_the_electrode": [{"pair": "O–Mo", "per_nm2": 18.9, "shortest_and_mean_A": [2.08, 2.19]}, {"pair": "Zr–Mo", "per_nm2": 13.9, "shortest_and_mean_A": [2.93, 3.36]}, {"pair": "Hf–Mo", "per_nm2": 13.9, "shortest_and_mean_A": [2.93, 3.43]}], "Bader_charge_of_the_electrode's_nearer_half_e_per_nm2": 2.76, "outermost_non-metals'_mean_Bader_charges_e": {"O": -1.25}, "search": "PET-MAD relaxed 192 structures, and DFT tried 4. In J/m² over the chosen one they had 0.00, 0.04, 0.14, 0.15 in r²SCAN+rVV10, roughly, and 0.00, 0.05, 0.10, 0.11 on PET-MAD."}, "top": {"outermost_cations_to_the_electrode's_first_plane_A": 2.58, "that_plane's_buckling_A": 0.49, "outermost_non-metals'_heights_beyond_those_cations_A": {"O": [1.1, 1.11, 1.19, 1.24, 1.26, 1.47]}, "contacts_from_the_film_to_the_electrode": [{"pair": "O–Ti", "per_nm2": 22.7, "shortest_and_mean_A": [1.97, 2.18]}, {"pair": "Zr–Ti", "per_nm2": 15.1, "shortest_and_mean_A": [2.69, 3.22]}, {"pair": "Hf–Ti", "per_nm2": 12.6, "shortest_and_mean_A": [2.87, 3.25]}], "the_film_is_reconstructed_here": "Its atoms under the outermost cations lie up to 0.7 Å from the bulk's sites.", "Bader_charge_of_the_electrode's_nearer_half_e_per_nm2": 5.69, "outermost_non-metals'_mean_Bader_charges_e": {"O": -1.4}, "search": "PET-MAD relaxed 192 structures, and DFT tried 4. In J/m² over the chosen one they had 0.00, 0.03, 0.04, 0.02 in r²SCAN+rVV10, roughly, and 0.00, 0.01, 0.02, 0.02 on PET-MAD."}}, "r²SCAN+rVV10_structure": {"formula": "O96Hf24Zr24Ti11Mo44", "cell_A": [[5.245, 0.0, 0.0], [0.005, 15.105, 0.0], [-1.695, -0.085, 31.577]], "only_these_atoms_are_printed": "those from 0.7 Å inside the outermost cations' planes to 3.7 Å outside", "atoms_x_y_z_A": "Mo 3.42 13.18 -2.89; Mo 0.68 14.68 -2.88; Mo 2.11 6.39 -2.87; Mo 4.91 5.04 -2.82; Mo 3.88 10.62 -2.80; Mo 2.42 3.58 -2.71; Mo 0.97 11.88 -2.68; Mo 1.53 9.32 -2.68; Mo 3.02 0.81 -2.64; Mo 4.35 7.70 -2.64; Mo 5.21 2.15 -2.61; O 1.35 5.04 -1.45; O 4.14 3.73 -1.31; O 3.39 9.20 -1.29; O 0.71 13.44 -1.15; O 3.31 14.34 -1.11; O 0.63 8.32 -1.09; Hf 5.07 14.99 -0.04; Zr 2.45 7.65 -0.04; Zr 2.44 12.70 -0.03; Hf 5.09 10.01 0.00; Zr 2.62 2.52 0.01; Hf 5.14 5.00 0.10; O 0.85 1.56 0.68; Hf 4.88 7.50 17.44; Hf 5.06 2.39 17.47; Zr 2.33 5.43 17.51; Hf 5.01 12.41 17.51; Zr 2.49 0.13 17.68; Zr 2.49 9.83 17.68; O 1.63 1.97 18.65; O 4.33 0.81 18.66; O 3.94 6.10 18.73; O 4.05 10.82 18.78; O 1.33 11.66 18.80; O 4.44 3.52 19.02; Ti 2.73 7.66 19.82; Ti 5.02 9.17 20.04; Ti 1.77 13.28 20.05; Ti 0.31 6.35 20.09; Ti 3.45 2.10 20.12; Ti 4.15 14.46 20.14; Ti 0.84 3.54 20.18; Ti 3.30 4.83 20.20; Ti 1.05 0.79 20.22; Ti 2.31 10.53 20.27; Ti 4.78 11.84 20.31"}}, "polarised_downwards": {"outcome": "It stays polar, with 108% of the bulk's polarisation across its middle.", "between_the_outermost_cation_planes_A": 17.61, "barriers_at_the_bottom_and_top_eV": {"HSE06's edges on r²SCAN+rVV10's line-up": {"for_electrons": [2.05, 1.48], "for_holes": [3.73, 4.29]}, "r²SCAN+rVV10": {"for_electrons": [1.62, 1.06], "for_holes": [2.99, 3.56]}, "PBEsol": {"for_electrons": [1.39, 0.89], "for_holes": [2.65, 3.16]}, "LDA": {"for_electrons": [1.34, 0.85], "for_holes": [2.65, 3.15]}, "RPBE": {"for_electrons": [1.46, 0.93], "for_holes": [2.7, 3.23]}, "TASK": {"for_electrons": [1.94, 1.29], "for_holes": [3.41, 4.06]}, "PBEsol_on_a_finer_k-mesh": {"for_electrons": [1.41, 0.89], "for_holes": [2.64, 3.16]}, "r²SCAN+rVV10_with_spin": {"for_electrons": [1.63, 1.07], "for_holes": [2.99, 3.54]}}, "upward_field_in_the_film_MV_per_cm": {"r²SCAN+rVV10": -3.2, "PBEsol": -2.9, "LDA": -2.8, "RPBE": -3.0, "TASK": -3.7}, "r²SCAN+rVV10_in_the_middle": {"upward_polarisation_of_its_structure_at_no_field_uC_per_cm2": -59.3, "upward_displacement_field_uC_per_cm2": -60.8, "strain_across_the_film_percent": -0.2}, "r²SCAN+rVV10_cation_planes_from_the_bottom": {"height_A": [0.0, 2.5, 5.01, 7.53, 10.06, 12.58, 15.12, 17.61], "cations'_offset_above_their_layer's_anions_A": [null, -0.31, -0.32, -0.31, -0.31, -0.31, -0.3, null], "that_offset_in_the_bulk_A": [-0.29, -0.29, -0.29, -0.29, -0.29, -0.29, -0.29, -0.29], "states_at_the_Fermi_level_per_eV_and_cation": [0.15, 0.0082, 0.00065, 4.7e-05, 4.8e-05, 0.00057, 0.007, 0.11], "cations'_mean_Bader_charge_e": [2.25, 2.66, 2.67, 2.67, 2.67, 2.67, 2.67, 2.26]}, "r²SCAN+rVV10_interfaces": {"bottom": {"outermost_cations_to_the_electrode's_first_plane_A": 2.55, "that_plane's_buckling_A": 0.36, "outermost_non-metals'_heights_beyond_those_cations_A": {"O": [0.24, 0.33, 0.45, 0.77, 0.8, 1.12]}, "contacts_from_the_film_to_the_electrode": [{"pair": "O–Mo", "per_nm2": 11.4, "shortest_and_mean_A": [2.12, 2.18]}, {"pair": "Zr–Mo", "per_nm2": 13.9, "shortest_and_mean_A": [2.79, 3.17]}, {"pair": "Hf–Mo", "per_nm2": 13.9, "shortest_and_mean_A": [2.8, 3.25]}], "Bader_charge_of_the_electrode's_nearer_half_e_per_nm2": 0.14, "outermost_non-metals'_mean_Bader_charges_e": {"O": -1.26}, "search": "PET-MAD relaxed 192 structures, and DFT tried 4. In J/m² over the chosen one they had 0.17, 0.00, 0.04, 0.03 in r²SCAN+rVV10, roughly, and -0.03, 0.00, 0.01, 0.01 on PET-MAD."}, "top": {"outermost_cations_to_the_electrode's_first_plane_A": 2.82, "that_plane's_buckling_A": 0.25, "outermost_non-metals'_heights_beyond_those_cations_A": {"O": [1.38, 1.42, 1.51, 1.59, 1.59, 1.69]}, "contacts_from_the_film_to_the_electrode": [{"pair": "O–Ti", "per_nm2": 22.7, "shortest_and_mean_A": [2.0, 2.13]}, {"pair": "Zr–Ti", "per_nm2": 13.9, "shortest_and_mean_A": [2.97, 3.49]}, {"pair": "Hf–Ti", "per_nm2": 11.4, "shortest_and_mean_A": [3.01, 3.29]}], "Bader_charge_of_the_electrode's_nearer_half_e_per_nm2": 6.09, "outermost_non-metals'_mean_Bader_charges_e": {"O": -1.4}, "search": "PET-MAD relaxed 192 structures, and DFT tried 4. In J/m² over the chosen one they had 0.03, 0.00, 0.05, 0.08 in r²SCAN+rVV10, roughly, and -0.02, 0.00, 0.00, 0.00 on PET-MAD."}}, "r²SCAN+rVV10_structure": {"formula": "O96Hf24Zr24Mo44Ti11", "cell_A": [[5.245, 0.0, 0.0], [0.005, 15.105, 0.0], [-2.467, -7.12, 31.653]], "only_these_atoms_are_printed": "those from 0.7 Å inside the outermost cations' planes to 3.7 Å outside", "atoms_x_y_z_A": "Mo 2.71 0.53 -2.73; Mo 5.14 1.93 -2.73; Mo 0.83 11.52 -2.58; Mo 1.17 8.77 -2.57; Mo 1.50 6.07 -2.55; Mo 3.75 10.15 -2.54; Mo 2.11 3.28 -2.54; Mo 3.87 7.40 -2.53; Mo 0.44 14.25 -2.46; Mo 4.46 4.74 -2.43; Mo 3.15 12.79 -2.38; O 4.00 1.03 -1.12; O 3.73 8.76 -0.80; O 3.41 3.58 -0.77; O 1.09 8.96 -0.45; O 0.58 14.32 -0.33; O 3.18 13.16 -0.24; Zr 2.46 10.31 -0.07; Zr 2.50 5.25 -0.06; Hf 5.16 7.43 -0.04; Hf 5.10 12.48 0.01; Zr 2.48 15.05 0.05; Hf 4.95 2.42 0.11; O 4.55 8.45 16.91; O 4.39 3.45 16.92; O 1.76 4.08 16.92; O 1.91 9.16 16.94; Zr 2.71 12.60 17.58; Hf 0.23 10.14 17.59; Zr 2.82 7.50 17.61; Hf 0.17 0.07 17.62; Zr 2.69 2.42 17.62; Hf 0.09 5.06 17.63; O 0.86 1.68 18.99; O 1.47 11.25 19.02; O 4.26 6.36 19.11; O 4.25 9.85 19.19; O 1.07 14.01 19.19; O 3.81 12.62 19.30; Ti 4.31 1.71 20.29; Ti 1.83 0.41 20.34; Ti 2.50 9.87 20.36; Ti 1.26 3.16 20.39; Ti 3.55 4.45 20.40; Ti 0.00 8.53 20.44; Ti 4.64 14.04 20.44; Ti 4.92 11.30 20.48; Ti 2.09 12.67 20.49; Ti 0.51 5.83 20.51; Ti 2.91 7.08 20.54"}}, "notes_on_the_results": {"doubts": ["With the film polarised upwards, in r²SCAN+rVV10 a band edge at a face is within 0.3 eV of the Fermi level or past it, so carriers may spill into the film and screen it more than they would with the true gap.", "With the film polarised upwards, the top face's electron barrier hardly rises from PBEsol to r²SCAN+rVV10, though the gap does, so electrons in the film probably pin it, and its value with HSE06's edges may be too high."]}, "run_times": ["r²SCAN+rVV10 relaxation of the film's bulk crystal in VASP (12 atoms): 974 s on 32 vCPUs (AMD EPYC).", "r²SCAN+rVV10, PBEsol, LDA, RPBE, TASK band edges of the film's bulk crystal in VASP (12 atoms): 110 s on 32 vCPUs (AMD EPYC).", "HSE06 band edges of the film's bulk crystal in VASP (12 atoms): 2,856 s on 32 vCPUs (AMD EPYC).", "r²SCAN+rVV10 Berry phases and PBEsol optical permittivity of the film's bulk crystal in VASP (12 atoms): 1,084 s on 32 vCPUs (AMD EPYC).", "r²SCAN+rVV10 relaxation of an electrode's bulk crystal in VASP (2 atoms): 164 s on 16 vCPUs (AMD EPYC).", "search for an interface's structure with the learned potential PET-MAD, 4 runs (127 atoms): 608 to 1,125 s each on 32 vCPUs (AMD EPYC, Intel Xeon).", "first relaxation of a capacitor with the learned potential PET-MAD, 18 runs (163 to 199 atoms): 15 to 80 s each on 8 vCPUs (AMD EPYC, Intel Xeon).", "r²SCAN+rVV10 relaxation of a capacitor in VASP, with steps from PET-MAD, 19 runs (163 to 199 atoms): 1,521 to 5,828 s each on 32 vCPUs (AMD EPYC, Intel Xeon).", "r²SCAN+rVV10 single point of a capacitor in VASP, with Bader charges by critic2, 3 runs (199 atoms): 2,092 to 3,294 s each on 32 vCPUs (AMD EPYC, Intel Xeon).", "PBEsol, LDA, RPBE single points of a capacitor in VASP, 3 runs (199 atoms): 2,089 to 4,432 s each on 32 vCPUs (AMD EPYC).", "PBEsol single point of a capacitor in VASP, 3 runs (199 atoms): 1,332 to 4,046 s each on 32 vCPUs (AMD EPYC).", "r²SCAN+rVV10 single point of a capacitor with spin in VASP, 3 runs (199 atoms): 3,975 to 5,135 s each on 32 vCPUs (AMD EPYC).", "TASK single point of a capacitor in VASP, 3 runs (199 atoms): 1,435 to 3,344 s each on 32 vCPUs (AMD EPYC, Intel Xeon).", "r²SCAN+rVV10 band edges and Berry phase of a crystal that repeats the film's middle in VASP, 3 runs (12 atoms): 74 to 83 s each on 32 vCPUs (AMD EPYC, Intel Xeon)."]}